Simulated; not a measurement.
{"material": "amorphous SiO₂/largely crystalline HfO₂ with an oxide layer of 50% Nb and 50% Sn", "family": "dipole layers between amorphous silica and largely crystalline hafnia", "design": {"dopant": "Sn", "codopant": "Nb", "share": 50}, "added_cations_1e14_per_cm2": {"Nb": 3.63, "Sn": 3.63}, "method": "Learned potentials made this structure. NEP89 quenched the two films, and PET-MAD relaxed them, and then, with every mass set to 25 u, melted the middle of the stack at 5000 K, held it at 3200 K for 4.5 ps, cooled it to 1400 K in 9 ps and then to 100 K, and relaxed it. r²SCAN at 500 eV (PAW, Γ point, dipole correction) then relaxed it for up to 12 steps, towards 0.12 eV/Å. Atoms tagged 0 stayed where the potentials put them, and those tagged 2 moved as one body. The undoped stacks' and crystalline oxides' values were calculated beforehand in the DFT code, with the same PAW files. A threshold shift is the vacuum step of a blank, which is the same stack with a layer of HfO₂, less this stack's.", "check_against_measurements": "This method missed its check: for six elements, differences between mean shifts were 0.32 V off, where 0.25 was allowed and predicting no change gives 0.44. That supports a large change's direction, and not its size. The other quantities are unchecked. No measured shift was compared for Nb. No measured shift was compared for Sn.", "limits": "There is no silicon channel, gate metal or fixed charge, and the layer was put at the interface by hand. The potentials have no explicit long-range electrostatics. PET-MAD's energies favour large dipoles more than r²SCAN's do, so it probably exaggerates differences between layers. The slab's free faces can set its gap. The melt's height is fixed by an assumed volume for each oxide, which the added thickness mostly repeats.", "note": "This is one small glass. Its step scatters from glass to glass by 0.6 to 1.2 V, depending on the layer, so only the mean of many is a prediction. A state's shares are as the DFT code divides it among the atoms, and another division would give other shares.", "zero_of_the_shifts": "The blank only adds HfO₂ to HfO₂, which should shift nothing, yet its vacuum step lies 0.26 ± 0.05 V from that of the stack with no layer, for an unknown cause. So the zero of these shifts is unsure by about that much, and those from the blank were mostly more negative than the measured ones. This layer's mean shift is negative from the blank and positive from the stack with no layer, so the calculation doesn't show which way it moves a threshold.", "threshold_shift_of_all_cells_V": {"mean": -0.095, "standard_error": 0.073, "cells": 119, "mean_from_the_stack_with_no_layer": 0.182}, "r2SCAN": {"vacuum_step_hafnia_less_silica_eV": -0.576, "slab_gap_eV": 1.448, "highest_filled_state_shares": {"O": 0.95, "Si": 0.0, "Hf": 0.05, "Nb": 0.0, "Sn": 0.0}, "lowest_empty_state_shares": {"O": 0.52, "Si": 0.01, "Hf": 0.01, "Nb": 0.09, "Sn": 0.37}, "threshold_shift_V": -1.368, "largest_force_left_eV_per_angstrom": 0.673, "dopants": {"Nb": {"effective_coordination_number": 4.7, "oxygen_bond_angstrom": 1.926, "share_of_its_oxygens_on_Si": 0.32, "share_of_its_oxygens_on_Hf": 0.53}, "Sn": {"effective_coordination_number": 4.44, "oxygen_bond_angstrom": 2.006, "share_of_its_oxygens_on_Si": 0.29, "share_of_its_oxygens_on_Hf": 0.53}}, "Si_O_Si_bridges": 42, "oxygens_on_one_Si": 12, "O_O_bonds": 0}, "structure_from_the_learned_potentials": {"cell_angstrom": [10.5, 10.5, 30.0], "elements": "O O O O O Si Si O Si Si Si Si O O O O O O Si O O O Si O Si Si O Si Si O O O O O O Si O O O O Si O O O O Si Si Si O O O Si Si Si O O O O O O O Si O O O Si O O Si Si O O Hf Hf O Hf Hf O Hf O O O O O Hf O O O O Hf O O Hf Hf Hf Hf Hf O Hf O O Hf Hf O O O O O O O O Hf O O Hf O Hf O O O O O Hf O O Hf O O O O O Hf O O O O Hf O Hf O O O Hf O Nb O Sn O O O O O O O Nb O O O O O O Nb Sn Sn O O O O Sn Nb", "tags": "11100010101011010011110001001100010111001110101101010011110111000111000021212112221112111112212111112221211122222222222121111112212221112112122211111111111111111111111111", "positions_angstrom": [[7.305, 0.675, 10.012], [1.176, 7.89, 9.875], [9.513, 9.034, 13.424], [3.056, 2.138, 5.55], [9.836, 2.84, 7.842], [6.588, 8.017, 8.799], [9.159, 10.078, 12.271], [6.633, 6.939, 7.595], [2.738, 8.257, 9.612], [5.746, 5.693, 7.107], [5.57, 3.465, 11.551], [9.728, 3.36, 6.288], [7.579, 10.441, 12.425], [2.027, 9.187, 17.943], [7.892, 8.933, 8.645], [2.307, 0.244, 11.364], [4.562, 0.267, 6.717], [6.863, 2.815, 7.782], [6.294, 6.587, 11.697], [1.641, 2.542, 12.266], [6.52, 2.295, 12.144], [6.305, 7.328, 10.246], [1.737, 2.535, 6.383], [1.404, 1.349, 7.46], [3.181, 6.99, 6.963], [0.676, 6.369, 10.239], [0.522, 5.616, 8.792], [4.098, 9.515, 7.584], [0.822, 8.267, 17.371], [4.606, 5.522, 14.782], [2.936, 9.624, 8.735], [5.341, 8.984, 8.473], [10.031, 4.957, 6.413], [10.269, 0.823, 12.339], [1.696, 6.51, 6.561], [1.072, 1.269, 11.448], [3.514, 8.538, 11.022], [2.824, 7.137, 13.674], [3.284, 7.019, 8.597], [5.412, 4.876, 8.468], [3.653, 9.951, 11.878], [0.572, 1.674, 9.958], [6.161, 4.959, 11.521], [1.871, 3.975, 7.152], [4.1, 3.527, 12.173], [6.883, 3.196, 6.188], [1.807, 6.084, 13.002], [2.812, 3.26, 13.087], [3.531, 8.483, 6.461], [2.198, 4.644, 13.627], [0.426, 2.668, 5.428], [4.374, 7.031, 14.166], [5.512, 3.273, 8.583], [0.095, 1.511, 8.415], [9.802, 6.118, 11.014], [7.717, 6.845, 12.366], [1.83, 5.93, 11.362], [9.17, 3.904, 12.898], [6.562, 4.777, 6.058], [5.062, 0.163, 11.422], [9.256, 5.591, 17.314], [8.492, 10.192, 9.439], [9.449, 0.382, 8.317], [4.343, 6.039, 6.382], [8.344, 2.953, 5.58], [6.564, 0.78, 11.497], [5.365, 2.844, 10.078], [5.222, 7.141, 12.775], [0.892, 5.282, 7.253], [4.426, 1.811, 6.341], [4.299, 2.592, 7.764], [5.72, 2.302, 5.492], [7.379, 1.741, 24.142], [0.527, 2.665, 20.324], [2.126, 0.597, 24.562], [0.265, 8.105, 20.493], [3.878, 1.748, 24.142], [7.251, 1.528, 18.543], [9.084, 0.125, 18.933], [2.123, 5.851, 24.57], [0.376, 3.001, 22.563], [9.126, 8.291, 24.511], [7.365, 4.274, 18.89], [0.307, 6.39, 13.512], [3.923, 2.955, 20.318], [5.631, 0.597, 24.565], [8.157, 3.192, 15.97], [4.958, 7.56, 18.495], [2.902, 0.62, 16.463], [7.394, 2.85, 20.329], [9.144, 1.682, 20.297], [0.373, 5.526, 22.755], [3.874, 7.001, 24.14], [5.637, 0.293, 19.22], [9.126, 9.658, 23.033], [5.7, 5.627, 19.229], [7.35, 8.078, 20.488], [5.684, 1.722, 20.651], [9.164, 5.508, 19.422], [0.541, 0.921, 18.636], [9.124, 5.849, 24.572], [0.375, 1.744, 24.143], [5.627, 9.662, 23.037], [10.169, 8.676, 18.552], [5.626, 5.853, 24.569], [4.135, 1.705, 18.584], [9.164, 9.503, 20.82], [2.137, 4.06, 20.879], [7.378, 0.276, 22.744], [5.625, 3.039, 24.517], [9.127, 3.036, 24.525], [2.125, 9.665, 23.033], [2.123, 8.292, 24.506], [0.375, 8.252, 22.553], [7.376, 6.998, 24.142], [0.375, 0.279, 22.747], [9.126, 4.408, 23.05], [7.385, 2.999, 22.564], [5.622, 8.293, 24.512], [5.666, 6.9, 20.821], [3.877, 8.253, 22.553], [1.401, 6.764, 17.346], [2.013, 5.339, 18.67], [2.027, 9.068, 20.953], [2.284, 1.634, 20.204], [7.076, 1.442, 16.284], [6.242, 5.914, 16.949], [7.381, 8.248, 22.555], [3.875, 5.525, 22.756], [5.712, 9.488, 20.916], [3.879, 0.279, 22.749], [5.626, 4.413, 23.047], [2.128, 3.038, 24.517], [8.296, 5.67, 14.678], [9.079, 4.142, 20.926], [0.381, 3.964, 18.863], [0.374, 7.0, 24.139], [8.631, 0.158, 16.968], [3.93, 8.178, 20.396], [9.125, 0.592, 24.563], [2.968, 6.619, 19.879], [7.378, 5.525, 22.756], [2.123, 4.412, 23.046], [3.878, 3.001, 22.56], [9.161, 5.722, 12.86], [0.282, 8.804, 15.959], [9.071, 9.509, 15.321], [2.686, 4.325, 16.821], [7.287, 9.414, 18.916], [5.694, 4.22, 20.891], [3.592, 9.886, 13.479], [4.013, 4.457, 18.944], [5.509, 3.101, 16.418], [8.562, 0.947, 14.701], [2.484, 0.503, 18.359], [0.509, 6.311, 19.715], [5.857, 0.865, 14.842], [4.745, 8.168, 15.316], [9.334, 9.618, 10.71], [5.623, 10.14, 17.071], [3.81, 9.921, 19.319], [4.044, 3.93, 15.721], [9.841, 2.573, 14.57], [6.271, 8.126, 17.153], [9.023, 6.949, 20.91], [7.704, 8.173, 15.842], [3.368, 2.605, 14.462], [7.513, 6.778, 18.955], [4.323, 10.258, 15.328], [7.842, 5.07, 16.351]]}, "structure_after_r2SCAN": {"cell_angstrom": [10.5, 10.5, 30.0], "elements": "O O O O O Si Si O Si Si Si Si O O O O O O Si O O O Si O Si Si O Si Si O O O O O O Si O O O O Si O O O O Si Si Si O O O Si Si Si O O O O O O O Si O O O Si O O Si Si O O Hf Hf O Hf Hf O Hf O O O O O Hf O O O O Hf O O Hf Hf Hf Hf Hf O Hf O O Hf Hf O O O O O O O O Hf O O Hf O Hf O O O O O Hf O O Hf O O O O O Hf O O O O Hf O Hf O O O Hf O Nb O Sn O O O O O O O Nb O O O O O O Nb Sn Sn O O O O Sn Nb", "tags": "11100010101011010011110001001100010111001110101101010011110111000111000021212112221112111112212111112221211122222222222121111112212221112112122211111111111111111111111111", "positions_angstrom": [[7.286, 0.688, 9.954], [1.181, 7.872, 9.912], [9.73, 8.878, 13.143], [3.056, 2.138, 5.55], [9.836, 2.84, 7.842], [6.588, 8.017, 8.799], [9.144, 10.049, 12.237], [6.633, 6.939, 7.595], [2.734, 8.24, 9.592], [5.746, 5.693, 7.107], [5.709, 3.474, 11.525], [9.728, 3.36, 6.288], [7.513, 10.248, 12.26], [2.49, 8.988, 17.339], [7.892, 8.933, 8.645], [2.217, 0.021, 11.33], [4.562, 0.267, 6.717], [6.863, 2.815, 7.782], [6.395, 6.532, 11.666], [1.929, 2.351, 12.27], [6.606, 2.235, 12.142], [6.394, 7.307, 10.249], [1.737, 2.535, 6.383], [1.404, 1.349, 7.46], [3.181, 6.99, 6.963], [0.666, 6.349, 10.234], [0.522, 5.616, 8.792], [4.098, 9.515, 7.584], [1.317, 7.952, 16.98], [4.645, 5.321, 14.686], [2.936, 9.624, 8.735], [5.341, 8.984, 8.473], [10.031, 4.957, 6.413], [10.25, 0.932, 12.289], [1.696, 6.51, 6.561], [1.166, 1.229, 11.394], [3.598, 8.45, 10.957], [2.83, 6.959, 13.642], [3.284, 7.019, 8.597], [5.412, 4.876, 8.468], [3.654, 9.856, 11.803], [0.633, 1.692, 9.946], [6.514, 4.883, 11.478], [1.871, 3.975, 7.152], [4.224, 3.762, 12.073], [6.883, 3.196, 6.188], [1.767, 5.934, 13.005], [3.026, 3.252, 13.043], [3.531, 8.483, 6.461], [2.124, 4.471, 13.574], [0.426, 2.668, 5.428], [4.397, 6.824, 14.065], [5.512, 3.273, 8.583], [0.095, 1.511, 8.415], [9.755, 6.1, 10.973], [7.758, 6.888, 12.454], [1.772, 5.852, 11.366], [9.445, 3.719, 12.415], [6.562, 4.777, 6.058], [4.994, 0.207, 11.337], [9.467, 5.217, 16.844], [8.487, 10.202, 9.413], [9.449, 0.382, 8.317], [4.343, 6.039, 6.382], [8.344, 2.953, 5.58], [6.529, 0.717, 11.42], [5.452, 2.819, 10.081], [5.186, 6.901, 12.642], [0.892, 5.282, 7.253], [4.426, 1.811, 6.341], [4.299, 2.592, 7.764], [5.72, 2.302, 5.492], [7.796, 1.45, 23.733], [0.921, 2.347, 19.93], [2.543, 0.306, 24.153], [0.659, 7.803, 20.102], [4.295, 1.456, 23.733], [7.662, 1.184, 18.163], [9.522, -0.171, 18.569], [2.54, 5.56, 24.161], [0.792, 2.71, 22.154], [9.543, 8.0, 24.102], [7.756, 3.928, 18.376], [0.235, 6.235, 13.51], [4.366, 2.656, 19.917], [6.048, 0.306, 24.156], [8.729, 2.704, 15.522], [5.336, 7.324, 18.152], [3.302, 0.591, 16.181], [7.805, 2.561, 19.942], [9.528, 1.385, 19.92], [0.79, 5.235, 22.346], [4.291, 6.71, 23.731], [6.039, -0.021, 18.886], [9.544, 9.367, 22.624], [6.025, 5.375, 18.884], [7.754, 7.757, 20.102], [6.118, 1.425, 20.293], [9.597, 5.199, 18.984], [0.934, 0.628, 18.326], [9.541, 5.558, 24.164], [0.792, 1.453, 23.734], [6.044, 9.371, 22.628], [10.657, 8.384, 18.135], [6.043, 5.562, 24.16], [4.604, 1.423, 18.225], [9.571, 9.206, 20.389], [2.565, 3.772, 20.393], [7.795, -0.015, 22.336], [6.042, 2.748, 24.108], [9.544, 2.744, 24.116], [2.542, 9.374, 22.624], [2.54, 8.001, 24.096], [0.792, 7.961, 22.144], [7.794, 6.707, 23.733], [0.792, -0.012, 22.338], [9.542, 4.117, 22.641], [7.802, 2.708, 22.155], [6.039, 8.002, 24.102], [6.094, 6.615, 20.473], [4.294, 7.962, 22.144], [1.907, 6.462, 17.032], [2.433, 4.998, 18.371], [2.427, 8.745, 20.494], [2.719, 1.345, 19.813], [7.37, 1.084, 16.0], [6.437, 5.573, 16.617], [7.798, 7.957, 22.146], [4.292, 5.234, 22.348], [6.13, 9.183, 20.506], [4.296, -0.012, 22.34], [6.043, 4.122, 22.638], [2.545, 2.747, 24.108], [8.207, 5.002, 14.364], [9.439, 3.865, 20.493], [0.723, 3.66, 18.487], [0.791, 6.709, 23.73], [9.073, -0.15, 16.552], [4.323, 7.876, 20.028], [9.542, 0.301, 24.154], [3.524, 6.216, 19.519], [7.795, 5.234, 22.347], [2.54, 4.12, 22.637], [4.295, 2.71, 22.151], [9.13, 5.637, 12.774], [0.703, 8.318, 15.535], [9.483, 9.061, 15.094], [2.902, 3.924, 16.544], [7.707, 9.063, 18.477], [6.114, 3.934, 20.453], [3.669, 9.73, 13.389], [4.498, 4.08, 18.406], [6.242, 2.945, 16.109], [8.755, 0.538, 14.24], [2.898, 0.241, 18.032], [0.936, 6.004, 19.346], [6.079, 0.637, 14.579], [4.923, 7.949, 15.132], [9.403, 9.718, 10.661], [6.027, 9.851, 16.739], [4.208, 9.627, 18.927], [4.486, 3.746, 15.726], [9.316, 2.314, 13.695], [6.709, 7.829, 16.883], [9.42, 6.64, 20.458], [8.0, 7.83, 15.438], [3.84, 2.634, 14.307], [7.867, 6.455, 18.529], [4.582, 10.004, 15.137], [7.957, 4.505, 16.221]]}, "run_times": ["melt and quench of 2 cells with the learned potential PET-MAD, 64 runs (170 atoms): 2,131 to 8,545 s each on 4 vCPUs (AMD EPYC, Intel Xeon).", "r²SCAN relaxation, 128 runs (170 atoms): 104 to 881 s each on 16 vCPUs (AMD EPYC, Intel Xeon).", "HSE06 single point, 3 runs (170 atoms): 659 to 1,040 s each on 16 vCPUs (AMD EPYC, Intel Xeon)."]}